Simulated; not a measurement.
{"formula": "TlPaBr6", "space_group": "R-3", "property": "refractive index and optical absorption", "method": {"name": "r²SCAN+rVV10 by independent particles, moved to HSE06's gap, without excitons, local fields, phonons or spin–orbit coupling", "program": "dft", "known_error": "In our tests on 54 crystals with direct gaps over 1.2 eV, it missed the refractive index measured below the gap by 3% on average, while Abbe numbers were about a quarter too high, and absorption near the edge was often only half the measured."}, "notes": ["If p, d or f levels of Tl and Pa form a band edge, spin–orbit coupling mixes them, which can brighten a weak or forbidden transition, though not one that parity forbids, and can shrink the spread between polarisations. r²SCAN+rVV10 misplaces the f levels of Pa, so the transitions from or to them are unreliable.", "The onsets share the error of HSE06's gap. In our three tests on gaps that end in an empty f level, HSE06 without spin–orbit coupling lay 0 to 1.1 eV above the measured optical gap.", "In our tests on five halides of Tl or Pb, HSE06's gap with the coupling was 0.4 to 1.0 eV narrower than the measured one.", "The remaining notes are on the crystal's structure and ground state.", "Few compounds of Pa have been made, so a missing competing phase is likelier than usual.", "Where empty 5f levels set the gap, that in r²SCAN+rVV10 can be far narrower than a hybrid functional's, and we haven't tested it against measurement.", "With spin–orbit coupling a gap in r²SCAN+rVV10 is usually too narrow, so it needn't be nearer the real one than the gap without."], "caution": "Some of these results are doubtful; see the notes after them.", "values": {"refractive_index_at_long_wavelengths": 2.0, "electronic_permittivity": 4.02, "refractive_index_at_589_nm": 2.1, "birefringence_at_long_wavelengths": 0.007, "birefringence_at_589_nm": 0.002, "abbe_number": 12, "onset_of_direct_absorption_at_1_per_μm_eV": 3.22, "onset_above_band_gap_eV": 0.18, "onset_of_direct_absorption_at_10_per_μm_eV": 3.38, "direct_absorption_at_589_nm_per_μm": 0, "efficiency_of_an_ideal_solar_cell_0.5_μm_thick_by_direct_absorption_percent": 2.7}, "structure": {"cell": {"a": 7.151, "c": 19.772}, "sites": [["Tl", "3a", 0, 0, 0], ["Pa", "3b", 0, 0, 0.5], ["Br", "18f", -0.0015, 0.3867, 0.0885]], "relaxed_in": "r²SCAN+rVV10", "starting_structure": "a calculated one from the Alexandria database"}, "ground_state": {"method": "r²SCAN+rVV10", "program": "dft", "energy_above_hull_meV_per_atom": 0, "magnetic_order": "none"}, "notes_on_the_results": {"notes": ["Every transition is moved up by 1.06 eV, which makes the least direct gap 3.04 eV, as in HSE06. That is also its band gap.", "The transition across r²SCAN+rVV10's least direct gap, at Γ, is forbidden or nearly so: its Kane energy 2|p|²/m is under 0.01 eV. No transition at that point up to 3.0 eV higher has a mean Kane energy of 1 eV.", "Some polarisation reaches 1 per μm at 3.20 eV, and at 3.30 eV all of them do, a spread of 0.09 eV. By axis, it is first reached at 3.30 eV across c and 3.20 eV along c.", "Up to 10 eV, the mean ε₂, smoothed by 0.1 eV, has peaks of 2.0 at 3.5 eV, 3.8 at 3.9 eV, 2.4 at 4.3 eV and 7.9 at 6.6 eV.", "Sunlight (AM1.5G) offers 1.6 mA/cm² above the band gap of 3.04 eV, of which a film 500 nm thick on a mirror, with no reflection at its front, absorbs 1.1. With only the radiative loss of a perfect absorber with that gap, a film's efficiency would be 2.7%.", "Spin–orbit coupling, which is left out, narrows the least direct gap by 0.22 eV, and may move the onsets by as much."]}, "run_times": {"this_property": ["HSE06 single point with band energies (8 atoms, 50 k-points, bands at 3 k-points): 71 s on 16 vCPUs (AMD EPYC).", "r²SCAN+rVV10 single point with independent-particle optics (8 atoms, 4×4×4 k-mesh, 96 bands, k·p interpolation between the k-points): 37 s on 4 vCPUs (AMD EPYC).", "r²SCAN+rVV10 single point with independent-particle optics (8 atoms, 4×4×4 k-mesh, 1 k-point for the optics, 30 empty bands): 30 s on 4 vCPUs (AMD EPYC).", "Together these used 23 vCPU-minutes."]}}